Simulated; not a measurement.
{"formula": "Ba2ZnSe3", "space_group": "Pnma", "property": "lattice thermal conductivity", "of": {"temperature_K": 600}, "method": {"name": "the phonons' Boltzmann equation with three-phonon, four-phonon and isotope scattering, and wave-like tunnelling between branches, on forces from r²SCAN+rVV10", "program": "The DFT code, phono3py 4.13 and FourPhonon 1.3, with our own scripts for the force constants", "known_error": "In our test of r²SCAN near 300 K on 7 crystals with such strongly damped phonons, it was typically a factor of 1.4 from the measured value, and mostly too low."}, "notes": ["The crystal is taken as perfectly ordered, and any mixing of its elements on one kind of site, as in a solid solution, would usually lower the conductivity, and greatly if their masses differ widely.", "The conductivity is a mean over directions, for the perfect lattice as it is at 0 K, whether or not that survives to this temperature.", "The force constants were fitted to the forces in 58 randomly displaced supercells, with Born charges found by perturbation theory with r²SCAN.", "The strongest bonds set the cubic forces' share, which says little of a loosely held atom.", "The carriers' medians are weighted by the heat that each mode carries, and that of the free path needn't be the product of the other two. These medians follow whichever modes still carry the heat, so more scattering can raise them.", "Branches are counted from the lowest at each wavevector.", "The phonons' mesh has 273 wavevectors, and a listed mode's share of the heat is that of all its equivalent wavevectors together. The modes nearest Γ also stand for the longer waves that the mesh misses, so their shares, and those of the lowest frequencies, depend on the mesh.", "Tunnelling between branches is in the conductivity, and is left out of the shares of the heat and of the medians.", "The grains' walls are taken to scatter every phonon. The values by axis within one grain have the bulk crystal's tunnelling.", "An element's sites are numbered in the order in which the structure lists them.", "Wavevectors q are in the reciprocal axes of the conventional cell.", "The remaining notes are on the crystal's structure and ground state.", "The gap in r²SCAN+rVV10 is typically 20 to 30% too narrow, by our tests."], "caution": "Some of these results are doubtful; see the notes after them.", "structure": {"cell": {"a": 9.105, "b": 4.402, "c": 17.648}, "sites": [["Ba", "4c", 0.0816, 0.25, 0.2121], ["Ba", "4c", 0.2505, 0.25, 0.9562], ["Zn", "4c", 0.1372, 0.25, 0.6355], ["Se", "4c", 0.1823, 0.25, 0.7731], ["Se", "4c", 0.375, 0.25, 0.5708], ["Se", "4c", 0.4934, 0.25, 0.1017]], "relaxed_in": "r²SCAN+rVV10", "starting_structure": "a calculated one from the Materials Project"}, "values": {"conductivity_W_per_m_K": 0.83, "conductivity_by_axis_W_per_m_K": {"a": 0.67, "b": 1.1, "c": 0.7}, "isotopically_pure_conductivity_W_per_m_K": 0.84, "conductivity_in_100_nm_grains_W_per_m_K": 0.74, "conductivity_by_axis_within_one_100_nm_grain_W_per_m_K": {"a": 0.59, "b": 1.0, "c": 0.61}, "frequency_below_which_heat_is_carried_in_100_nm_grains_cm-1": {"50%": 40, "90%": 95}, "percent_of_heat_by_the_lowest_three_branches_in_100_nm_grains": 47, "lattice_thermal_diffusivity_mm2_per_s": 0.59, "isochoric_heat_capacity_MJ_per_m3_K": 1.4, "heat_carriers": {"median_free_path_nm": 11, "median_speed_km_per_s": 1.8, "median_lifetime_ps": 5.7, "percent_of_heat_capacity_that_carries_half_the_heat": 1.2}, "frequency_below_which_heat_is_carried_cm-1": {"50%": 37, "90%": 89}, "percent_of_heat_by_frequency_cm-1": {"0 to 20": 17, "20 to 40": 39, "40 to 60": 21, "60 to 80": 10, "80 to 100": 5, "100 to 120": 3, "over 120": 5}, "percent_of_heat_by_branch": {"1": 19, "2": 17, "3": 14, "4": 5, "5": 12, "6": 3, "7 to 72": 29}, "modes_that_carry_the_most_heat": [{"branch": 3, "at": "q = (0, 1/13, 0)", "equivalent_wavevectors": 2, "frequency_cm-1": 22, "speed_km_per_s": 3.6, "lifetime_ps": 18, "percent_of_heat": 2.9}, {"branch": 5, "at": "q = (1/7, 0, 1/3)", "equivalent_wavevectors": 4, "frequency_cm-1": 30, "speed_km_per_s": 3.5, "lifetime_ps": 10, "percent_of_heat": 2.9}, {"branch": 5, "at": "q = (1/7, 1/13, 1/3)", "equivalent_wavevectors": 8, "frequency_cm-1": 37, "speed_km_per_s": 3.3, "lifetime_ps": 6.2, "percent_of_heat": 2.7}, {"branch": 5, "at": "q = (0, 1/13, 1/3)", "equivalent_wavevectors": 4, "frequency_cm-1": 31, "speed_km_per_s": 3.5, "lifetime_ps": 7.8, "percent_of_heat": 2.2}, {"branch": 3, "at": "q = (0, 0, 1/3)", "equivalent_wavevectors": 2, "frequency_cm-1": 24, "speed_km_per_s": 3.6, "lifetime_ps": 11, "percent_of_heat": 2.2}, {"branch": 3, "at": "q = (1/7, 1/13, 0)", "equivalent_wavevectors": 4, "frequency_cm-1": 29, "speed_km_per_s": 3.5, "lifetime_ps": 6.8, "percent_of_heat": 1.7}, {"branch": 1, "at": "q = (1/7, 1/13, 1/3)", "equivalent_wavevectors": 8, "frequency_cm-1": 19, "speed_km_per_s": 2.0, "lifetime_ps": 10, "percent_of_heat": 1.6}, {"branch": 1, "at": "q = (1/7, 1/13, 0)", "equivalent_wavevectors": 4, "frequency_cm-1": 14, "speed_km_per_s": 1.8, "lifetime_ps": 24, "percent_of_heat": 1.6}], "heat_capacity_weighted_anharmonic_linewidth_percent_of_frequency": 4.2, "that_linewidth_without_four_phonon_scattering_percent": 2.8, "cubic_forces_at_classical_thermal_displacements_percent_of_harmonic": 29, "four_phonon_percent_of_heat_carrying_phonons_scattering": 11, "tunnelling_percent_of_conductivity": 23}, "ground_state": {"method": "r²SCAN+rVV10", "program": "dft", "energy_above_hull_meV_per_atom": 0, "magnetic_order": "none"}, "notes_on_the_results": {"notes": ["The conductivity would be 11% higher without four-phonon scattering, and 1% lower in the relaxation-time approximation.", "Our own correction for the longest sound waves, which phono3py's mesh samples poorly, gives 10% of the conductivity.", "Tunnelling isn't calculated again for the mean values without four-phonon scattering, with one isotope of each element and in grains, but is held at 0.19 W/(m K).", "By the fitted force constants, the lowest optical mode at Γ is 34 cm⁻¹, moving the atoms mostly along a, with 57% of its kinetic energy on Ba (50% on Ba1) and 36% on Se (27% on Se1); and the lowest mode of the waves that double the cell, at q = (0, 0, 1/2), is 20 cm⁻¹, moving the atoms mostly along b, with 48% of its kinetic energy on Ba (25% on Ba2 and 24% on Ba1), 40% on Se (14% on Se2 and 14% on Se1) and 11% on Zn. Under 40 cm⁻¹ the fit can be off by tens of cm⁻¹, and can hide a weak instability.", "At 600 K its phonons are strongly damped. Heat then also shifts their frequencies, which is left out, and can change the value by a third or more.", "A separate calculation of its harmonic spectrum, by frozen waves, found no imaginary mode at its own wavevectors."]}, "run_times": {"this_property": ["Drawing of randomly displaced supercells: 2 s on 4 vCPUs (AMD EPYC).", "r²SCAN+rVV10 single point, 62 runs: from 19 s (96 atoms, 2 k-points) to 2.5 min (120 atoms, 6 k-points) on 16 vCPUs (AMD EPYC), summing to 38 min.", "r²SCAN DFPT permittivity and Born charges with their ground state (24 atoms, 30 k-points, further k-points of its own for the field's response): 2.9 min on 16 vCPUs (AMD EPYC).", "phono3py and FourPhonon, phonon Boltzmann transport with three-phonon scattering and randomly sampled four-phonon processes, after a fit of force constants to given forces (24 atoms, 273 three-phonon q-points): 4.2 min on 16 vCPUs (Intel Xeon).", "Together these used 12 vCPU-hours."]}}